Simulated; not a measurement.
{"formula": "Ru2VGe", "space_group": "Fm-3m", "property": "relaxed structure and ground state", "method": {"name": "r²SCAN+D3", "program": "dft", "in_general": "The crystal is relaxed with density functional theory in a plane-wave PAW code, using r²SCAN+D3, with spin. That is r²SCAN, a meta-GGA functional, with the D3(BJ) correction for dispersion forces. DFT starts from a learned potential's guess (PET-MAD or PET-OMat) where that lies near the starting structure, and from the starting structure too where the guess goes far. A few collinear magnetic orders are tried wherever a moment survives, and the relaxation keeps the starting symmetry unless such an order lowers it. All this is at 0 K, for perfectly ordered crystals, without zero-point energy, spin–orbit coupling or a Hubbard U. D3 adds an attraction between pairs of atoms, whose strength goes by their elements and their numbers of neighbours. It is used with Becke–Johnson damping and without its three-body term. D4 has one, but its pair terms differ too, since they depend on charges and have other fitted numbers. In the binding between layers, chains or molecules, that difference outweighed the triples in about half of 38 crystals that we compared. For some elements the pairs' strength can change abruptly with the number of neighbours, which put steps of up to 75 meV per atom in the energies of their measured crystals as we scaled the cells. Such steps turned up with Cr, Mn, Fe, Co, Ni, Ge, Mo, Tc, Ru, Pd, In, Sn, W, Re, Tl and Pb, though seldom with some of them.", "caveats": ["In our tests, without D3, r²SCAN made most magnetic metals' net moments too large, a few by over half. A weak moment can be several times too large, and even a large one may not be real."]}, "notes": ["In our tests, without D3, r²SCAN made most magnetic metals' net moments too large, a few by over half. A weak moment can be several times too large, and even a large one may not be real.", "The dispersion term of r²SCAN+D3 can change abruptly with an atom's number of neighbours. As we scaled measured crystals' cells, this put steps of up to 5 meV per atom in the energies of some with Ge, and of up to 7 meV per atom in the energies of some with Ru. We didn't check this crystal or its elements' references for such a step. One could make its cell and energy wrong."], "caution": "Some of these results are doubtful; see the notes after them.", "values": {"volume_Å3_per_atom": 13.21, "density_g_per_cm3": 10.24, "formation_energy_eV_per_atom": -0.442, "band_gap_eV": 0.0, "magnetic_order": "ferromagnetic", "net_spin_moment_μB_per_formula_unit": 1.0, "largest_atomic_spin_moment_μB": 1.03}, "structure": {"cell": {"a": 5.956}, "sites": [["Ru", "8c", 0.25, 0.25, 0.25], ["V", "4a", 0, 0, 0], ["Ge", "4b", 0.5, 0.5, 0.5]], "relaxed_in": "r²SCAN+D3", "starting_structure": "a calculated one from the Materials Project", "before_relaxation": {"space_group": "Fm-3m", "cell": {"a": 5.99}, "sites": [["Ru", "8c", 0.25, 0.25, 0.25], ["V", "4a", 0, 0, 0], ["Ge", "4b", 0.5, 0.5, 0.5]]}}, "notes_on_the_results": {"notes": ["Relaxed Ru₂VGe: space group Fm-3m, 4 atoms in the primitive cell, 13.21 Å³ per atom, 10.24 g/cm³", "Neighbours: Ru has 4 V at 2.58 Å, 4 Ge at 2.58 Å and 6 Ru at 2.98 Å. V has 8 Ru at 2.58 Å and 6 Ge at 2.98 Å. Ge has 8 Ru at 2.58 Å and 6 V at 2.98 Å.", "Formation energy: −0.442 eV per atom, from hcp Ru (space group P6_3/mmc), bcc V (space group Im-3m) and Ge (space group Fd-3m).", "Magnetism: undecided, since the lowest states are too close to rank with confidence. One has opposed spins and no net moment, and the results here are for another, which is ferromagnetic, with a net moment of 1.00 μB per formula unit (μ₀M = 0.221 T). The moments within atomic spheres, whose radii are about 0.4 of each atom's shortest bond and so grow with it, are Ru −0.07, V 1.03 μB.", "This is the lowest state found from six collinear starts. On the structure relaxed from parallel spins, rougher runs with fewer k-points give the states these energies in meV per V, by the share of V–V pairs that are opposed: parallel, 0; 2/3 at 4.21 Å and none at 5.96 Å, +5.2; 1/3 at 4.21 Å and 1/3 at 5.96 Å, +16.9; 2/3 at 4.21 Å and 1/3 at 5.96 Å, +17.5. With each relaxed and with the full k-points, the best other state lies 3.8 meV per V higher. The list leaves out further states, from +45 up.", "Band gap (r²SCAN+D3): none, so it is a metal. The density of states at the Fermi level, averaged over about 0.1 eV, is 0.64 per eV per atom. Its spin polarisation is 98%, in favour of the majority spin. It isn't a half-metal: the minority spin has a gap of 0.32 eV, but the Fermi level lies 0.12 eV below it."]}, "run_times": {"this_calculation": ["The learned potential PET-OMat, first guess at the structure, which DFT may not use (4 atoms): 8 s on 4 vCPUs (Intel Xeon).", "r²SCAN+D3 single point, 8 runs: from 4 s (4 atoms, 6×6×6 k-mesh, spin-polarised) to 32 s (16 atoms, 216 k-points, spin-polarised, light settings) on 4 vCPUs, summing to 91 s.", "r²SCAN+D3 single point (8 atoms, 2,048 k-points, spin-polarised): 12 s on 16 vCPUs (AMD EPYC).", "r²SCAN+D3 relaxation (4 atoms, 9×9×9 k-mesh, spin-polarised, 5 steps): 6 s on 4 vCPUs (AMD EPYC).", "r²SCAN+D3 relaxation, 2 runs (spin-polarised): 12 s (4 atoms, 16×16×16 k-mesh, 3 steps) and 20 s (8 atoms, 2,048 k-points, 4 steps) on 16 vCPUs.", "r²SCAN+D3 single point with band energies, 2 runs (4 atoms, 16×16×16 k-mesh, spin-polarised): 8 s (bands at 5 k-points) and 11 s (bands at 145 k-points) on 4 vCPUs (AMD EPYC).", "s-dftd3, D3 dispersion energies at several volumes (4 atoms): 1 s on 4 vCPUs (Intel Xeon).", "Together these used 20 vCPU-minutes."]}}